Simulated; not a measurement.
{"formula": "Ag7In4Ga", "space_group": "C2/m", "property": "Bader charges", "method": {"name": "r²SCAN, with Bader's analysis of the density", "program": "our DFT code", "known_error": "In our tests on over 100 crystals, our DFT code's and VASP's mean charges of an element differed by 0.01 e in the median, and by about 0.3 e at most, in perchlorates, where our DFT code's match a calculation with all the electrons."}, "notes": ["Sites are numbered by element in the order of the structure's list, and are given only where an element's atoms differ by 0.05 e or more.", "A Bader charge is not an oxidation state: in a salt it's usually smaller, and in an alloy it also counts how the atoms share the space.", "Our own script averages the atoms' charges, and gives any maximum of the density on a bond between two like atoms of a non-metal or metalloid to those atoms.", "Electrons between the atoms, as in an electride, count as an atom's unless the density has a maximum there."], "structure": {"cell": {"a": 18.973, "b": 4.641, "c": 5.48, "beta": 102.28}, "sites": [["Ag", "2a", 0, 0, 0], ["Ag", "4i", 0.2152, 0, 0.8742], ["Ag", "4i", 0.2934, 0, 0.4447], ["Ag", "4i", 0.4537, 0, 0.6797], ["In", "4i", 0.1432, 0, 0.2977], ["In", "4i", 0.3872, 0, 0.1131], ["Ga", "2c", 0, 0, 0.5]], "relaxed_in": "r²SCAN", "starting_structure": "a calculated one from the Alexandria database"}, "values": {"mean_charges_e": {"Ag": -0.21, "In": 0.33, "Ga": 0.16}, "charges_of_unlike_sites_e": {"Ag1": -0.21, "Ag2": -0.14, "Ag3": -0.22, "Ag4": -0.28}, "mean_basin_volumes_Å3": {"Ag": 19.2, "In": 20.8, "Ga": 18.1}}, "ground_state": {"method": "r²SCAN", "program": "our DFT code", "energy_above_hull_meV_per_atom": 45, "magnetic_order": "none"}, "run_times": {"this_property": ["Our DFT code, r²SCAN single point with Bader charges (12 atoms, 405 k-points): 23 s on 16 vCPUs (Intel Xeon)."]}}